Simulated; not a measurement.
{"formula": "Sr3Cr2ZrO9", "space_group": "C2", "property": "Bader charges", "method": {"name": "r²SCAN+U (U = 1 eV on Cr), with Bader's analysis of the density", "program": "our DFT code", "known_error": "In our tests on over 100 crystals, our DFT code's and VASP's mean charges of an element differed by 0.01 e in the median, and by about 0.3 e at most, in perchlorates, where our DFT code's match a calculation with all the electrons."}, "notes": ["Sites are numbered by element in the order of the structure's list, and are given only where an element's atoms differ by 0.05 e or more.", "A Bader charge is not an oxidation state: in a salt it's usually smaller, and in an alloy it also counts how the atoms share the space.", "Our own script averages the atoms' charges, and gives any maximum of the density on a bond between two like atoms of a non-metal or metalloid to those atoms.", "The remaining notes are on the crystal's structure and ground state.", "r²SCAN+U can choose the wrong magnetic order, or give one to a crystal that really has none.", "With a U, an order of the d orbitals can distort a crystal far more than it really does."], "structure": {"cell": {"a": 9.55, "b": 5.575, "c": 6.814, "beta": 90.83}, "sites": [["Sr", "2a", 0, 0, 0], ["Sr", "4c", 0.1679, 0.4989, 0.6769], ["Cr", "4c", 0.165, 0.4966, 0.1582], ["Zr", "2b", 0, 0.9994, 0.5], ["O", "2a", 0, 0.5065, 0], ["O", "4c", 0.0832, 0.2541, 0.32], ["O", "4c", 0.0843, 0.7364, 0.3225], ["O", "4c", 0.1781, 0.0008, 0.6751], ["O", "4c", 0.2484, 0.262, 0.0014]], "relaxed_in": "r²SCAN+U (U = 1 eV on Cr)", "starting_structure": "a calculated one from the Alexandria database"}, "values": {"mean_charges_e": {"Sr": 1.63, "Cr": 2.1, "Zr": 2.59, "O": -1.3}, "charges_of_unlike_sites_e": {"O1": -1.22, "O2": -1.33, "O3": -1.33, "O4": -1.3, "O5": -1.27}, "mean_basin_volumes_Å3": {"Sr": 15.7, "Cr": 6.7, "Zr": 9.5, "O": 12.4}}, "ground_state": {"method": "r²SCAN+U", "program": "our DFT code", "energy_above_hull_meV_per_atom": 32, "magnetic_order": "antiferromagnetic"}, "notes_on_the_results": {"notes": ["The remaining notes are on the crystal's structure and ground state.", "The crystal's relaxation began in space group P-3m1 with 15 atoms in the primitive cell, and didn't keep that symmetry.", "In our tests on oxides of tetravalent or pentavalent Cr, so narrow a gap in r²SCAN with a U was typically a quarter of HSE06's. So it may be several times too narrow, though the only one that we could set against measurement was too wide."]}, "run_times": {"this_property": ["Our DFT code, r²SCAN+U single point with Bader charges (30 atoms, 120 k-points, spin-polarised): 2.8 min on 16 vCPUs (AMD EPYC)."]}}